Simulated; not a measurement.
{"material": "amorphous Al₅₁La₃₃Ta₁₆ oxide", "nominal_atomic_percent": {"Al": 19.17, "La": 12.41, "O": 62.41, "Ta": 6.02}, "how_its_cells_were_made": "The learned potential PET-MAD-S 1.6 cooled 6 melts of about 100 atoms (starting temperature 3500 to 3800 K) at 76 to 83 K/ps, with its pressure corrected to DFT's, to 45% of their starting temperature, and then to 300 K in a few ps. VASP, in r²SCAN+rVV10 without spin, then relaxed each glass's atoms and volume at 0 K. Springs kept the hot anions from pairing. So fast a quench leaves more disorder than a real glass has, and the composition may really crystallise or unmix.", "cell": "Number 6 of 6. One cell's values scatter about the glass's.", "atoms_in_the_cell": {"Al": 18, "La": 12, "O": 60, "Ta": 6}, "structure": {"method": "A learned potential's quench, last relaxed in r²SCAN+rVV10 by our DFT code.", "cubic_cell_side_angstrom": 10.899, "positions_angstrom": {"Al": [[5.48, 5.02, 4.38], [2.07, 0.69, 9.73], [6.25, 4.09, 2.11], [6.08, 5.54, 9.91], [1.35, 3.68, 9.35], [8.44, 6.13, 3.24], [3.65, 6.14, 8.83], [6.56, 9.5, 7.08], [3.8, 10.42, 6.98], [3.36, 2.8, 0.58], [4.87, 7.16, 5.83], [1.28, 5.03, 1.0], [5.99, 1.26, 0.76], [9.06, 8.35, 4.73], [8.54, 0.19, 6.25], [5.75, 4.52, 6.94], [10.34, 6.09, 5.95], [2.13, 7.74, 7.29]], "La": [[8.3, 7.62, 0.69], [9.28, 3.16, 7.41], [9.04, 0.19, 9.84], [4.17, 2.03, 4.34], [6.18, 9.43, 3.45], [5.04, 9.21, 10.4], [1.16, 8.53, 10.85], [5.71, 1.66, 8.4], [9.26, 3.53, 0.7], [2.14, 4.41, 6.39], [4.12, 6.42, 1.72], [1.6, 9.05, 4.4]], "O": [[4.45, 4.08, 5.77], [6.5, 3.3, 4.38], [3.53, 10.37, 3.73], [5.07, 9.94, 8.1], [8.34, 0.22, 2.87], [1.15, 6.64, 6.17], [2.94, 4.48, 0.77], [1.25, 10.17, 2.08], [6.89, 3.28, 7.31], [5.63, 8.72, 5.79], [3.7, 6.62, 7.07], [9.7, 6.51, 4.38], [6.18, 0.74, 4.12], [1.93, 3.04, 4.5], [5.16, 4.88, 8.56], [10.66, 4.26, 5.4], [4.67, 4.2, 2.89], [9.41, 7.73, 6.45], [8.0, 7.9, 3.31], [8.72, 2.43, 9.56], [6.71, 0.29, 10.38], [2.98, 10.53, 10.73], [2.57, 0.3, 8.09], [7.68, 6.14, 9.47], [9.8, 9.47, 0.91], [2.45, 7.58, 9.05], [9.89, 7.87, 9.55], [3.45, 8.7, 1.46], [4.42, 1.05, 6.42], [6.3, 4.86, 0.57], [9.08, 5.78, 1.64], [3.08, 1.66, 1.91], [0.03, 1.29, 3.49], [1.57, 6.72, 1.29], [6.17, 8.15, 1.23], [2.18, 2.34, 10.2], [8.0, 9.64, 5.48], [6.88, 2.42, 1.81], [4.76, 6.75, 10.13], [6.86, 5.41, 3.18], [3.0, 8.99, 6.32], [0.53, 4.05, 2.26], [8.7, 1.69, 5.39], [0.69, 8.91, 7.43], [9.85, 0.42, 7.4], [5.15, 10.85, 1.58], [4.89, 2.29, 10.77], [7.29, 0.22, 7.46], [0.52, 10.84, 9.5], [9.08, 3.2, 3.17], [0.31, 4.46, 10.53], [2.49, 4.82, 8.72], [9.59, 5.5, 7.51], [1.27, 0.11, 5.65], [7.41, 8.47, 8.24], [4.45, 6.64, 4.17], [10.28, 9.39, 3.92], [9.98, 1.22, 0.93], [0.72, 2.96, 7.89], [6.19, 5.9, 5.94]], "Ta": [[0.16, 3.13, 3.82], [7.64, 1.94, 3.81], [8.82, 7.18, 8.24], [10.14, 10.81, 2.32], [0.76, 10.72, 7.38], [3.16, 10.62, 1.9]]}}, "density": {"method": "The volume that VASP's r²SCAN+rVV10 gave after the learned potential's quench.", "known_error": "It was 4% from the measured density (root mean square) in 45 oxide glasses and dense films.", "g_per_cm3": 5.38}, "thermal_conductivity": {"method": "Calculated by the harmonic theory of Allen and Feldman, in r²SCAN+rVV10 without spin, by our plane-wave PAW DFT code. That relaxed the cell's atoms again at its volume, to 0.003 eV/Å, and found its force constants by perturbation theory, at 500 eV and Γ. They were interpolated to 4×4×4 wavevectors, with the long-ranged forces of the Born charges. A mode's diffusivity sums its couplings to the others by the heat flux, and we gave that sum's delta function a Gaussian's standard deviation of 1.2 meV, which is four spacings of the lower half of the modes. The modes have Bose–Einstein statistics, and the structure is frozen at every temperature. Anharmonicity, the long free paths of sound waves, any electrons' heat and a film's interfaces are left out.", "known_error": "It usually reads low, and it failed its check on films. For about 55 bulk oxide glasses at room temperature, it gave a median 0.8 of the measured value, and 0.65 to 1.1 for eight in ten. About a quarter of those were measured as diffusivities, which we multiplied by our own heat capacities. For 19 oxide and nitride films the median was 0.8 too, but that range was 0.5 to 1.6, and it predicted the changes between one laboratory's films no better than assuming none. In–Zn and In–Ga–Zn oxides read 0.45 to 0.75, and no oxide of Hf or Zr could be checked. Other temperatures are nearly unchecked, and the cold values can be much lower still, as Si₃N₄'s was at 100 K.", "at_300_k_w_per_m_k": 0.802, "along_x_y_and_z_at_300_k_w_per_m_k": [0.787, 0.823, 0.796], "by_temperature_w_per_m_k": {"100 K": 0.391, "150 K": 0.546, "200 K": 0.659, "250 K": 0.742, "300 K": 0.802, "400 K": 0.879, "500 K": 0.922, "600 K": 0.949}}, "dielectric_response": {"method": "Perturbation theory in r²SCAN+rVV10 by our DFT code, on a shifted 2×2×2 mesh, with the ions' part from the harmonic modes at Γ. One soft mode can dominate that part in a cell.", "known_error": "These weren't themselves checked against measurements. In 356 oxide cells both constants were a median 2% above those of a method in VASP, whose static constant erred by about 25% against measured oxides. That one was 1.6 to 1.8 times too high for five of nine films with much La or Zr, and only 0.4 to 0.6 of the four highest measured constants, those of Nb₂O₅, SrTa₂O₆, LaLuO₃ and a bismuth borate.", "electronic_dielectric_constant": 3.57, "static_dielectric_constant": 16.7, "mean_born_charges_e": {"Al": 2.82, "La": 4.05, "O": -2.21, "Ta": 5.52}}, "run_times": ["r²SCAN+rVV10 relaxation, perturbation theory with a field and Allen–Feldman sums in our DFT code (96 atoms): 553 s on 16 vCPUs (AMD EPYC)."]}